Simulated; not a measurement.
{"about": "The threshold displacement energy is the least kinetic energy that one atom of a crystal has to be given for a defect to be left behind. It decides which ions and electrons damage the crystal in plasma etching, ion implantation and electron microscopy, and it depends strongly on the direction of the kick.", "case": "In, bonded to 4 P, in InP (zinc blende structure), kicked in one direction (about 3° off [1 0 0], 53° from pointing at a bonded neighbour)", "series": ["Displacing In, bonded to 4 P, in InP (zinc blende structure), as the kick's direction (indexed in cubic axes) changes", "Displacing an atom A, bonded to 4 X, in crystals AX of the zinc blende structure, with the kick's direction fixed (about 3° off [1 0 0], 53° from pointing at a bonded neighbour), as the crystal changes"], "method": "Born–Oppenheimer molecular dynamics in r²SCAN, in VASP (plane waves to 300 eV, the PAW files In_d_GW, P, one mean-value k-point, no spin, and Gaussian smearing of 0.1 eV), in a cell of 144 atoms at the lattice constants of r²SCAN. One atom of the relaxed crystal is given the kick, and our own velocity Verlet integrator moves the atoms on VASP's forces. Friction on the half of the atoms that lie farthest from the kick stands in for the rest of the crystal. A trajectory ends once every atom is back on a site of its own element, though not necessarily its first one, or once the damage has stopped changing. What is left is then relaxed, and counts as damage if an atom is still out of place and the cell lies over 0.5 eV above the perfect one. The kick is raised in strides of 20%, or more while no atom gets far, and the first stride that leaves damage is halved. Where an atom first went over 1.8 bonds and came back, at under two thirds of the threshold, the kicks 9.5% on either side are tried too.", "limits": "The nuclei are classical and start at rest, with no thermal or zero-point motion, which would blur the threshold. The electrons stay in their lowest state without spin, so excited states and doping play no part. The cell as a whole is neutral, though a vacancy and an interstitial in it can take opposite charges. Damage counts as lasting if it's still there at the end, however small the barrier to its healing, so much of it may not survive at room temperature. A stronger kick doesn't always leave more damage, and a narrow window of damage can be missed between the kicks that were tried, or below them.", "tests_of_the_method": "The cell's size, the friction and the rules for ending a trajectory were tested without DFT, on 180 thresholds in eight classical models of Si, diamond, SiC, GaN, CdTe, quartz and MgO, against longer runs in cells of about 4,000 atoms with no friction, and with the damage relaxed in both. Of the thresholds for any damage, 60% were the same and 86% within 20%, but 8% differed by over a factor of 1.5, and those for a vacancy and an interstitial did about as well. In the same models a search in steps of 9.5% found a lower window of damage in a tenth of the cases, a median 30% lower. The PAW files' errors at short range are from two free atoms' energy in r²SCAN, in VASP at 400 eV, less that with all electrons, in PySCF. Of 24 relaxed vacancy–interstitial pairs that were drawn at random (in Al2O3, AlN, GaAs, Ge, MgO, Si3N4, SiC, SiGe, SiO2), and run for 0.5 ps at about 250 K, 24 lasted. ", "lab_check": "In tetrahedral semiconductors this method passed its check against measurements. It sets r²SCAN's least threshold for a vacancy and an interstitial, over 10 to 16 directions, against one study's least threshold for each atom, as measured by irradiation with electrons: Si in Si, 10.4 against 12.9 eV (−19%, Loferski and Rappaport, Phys. Rev. 111, 432 (1958)); Ge in Ge, 9.52 against 14.5 eV (−34%, Loferski and Rappaport, Phys. Rev. 111, 432 (1958)); C in diamond, 31.1 against 35 eV (−11%, Phys. Rev. B 14, 3690 (1976)); C in SiC (3C), 18 against 21 eV (−14%, Limoge, C. R. Physique 9, 370 (2008)); As in GaAs, 10.4 against 10 eV (+4%, Barry et al., IEEE Trans. Nucl. Sci. 37, 1726 (1990)); P in InP, 10.4 against 8 eV (+30%, Massarani and Bourgoin, Phys. Rev. B 34, 2470 (1986)); Ga in GaN, 23.7 against 19 eV (+25%, IEEE Trans. Nucl. Sci. (2002)). The median error is 19%, against a pass mark of 25%. Of the 13 pairs whose measured values differ by a factor of 1.5 or more, 11 are in the right order, against a mark of 80%, and the error in their log ratios is 32% of those ratios' size, against a mark of 50%. Our rule for an empty site was changed after InP's first results had been seen. That is 7 of the 14 atoms that were planned, and the rest were left out for their cost and their little use in chips. Indium in InP wasn't among them, as its two measurements disagree (3 to 4 eV, and 6.7), but our 10.4 eV is at least 55% over both, and with 6.7 the pairs' order would just miss its mark. Our damage may be among any element and has to last only a picosecond or less, whereas a measurement is put down to one element, and sees only defects that last far longer.", "crystal_in_r²SCAN": {"name": "InP (zinc blende structure)", "axes_in_which_directions_are_indexed_Å": {"a": [5.902, 0.0, 0.0], "b": [0.0, 5.902, 0.0], "c": [0.0, 0.0, 5.902]}, "volume_per_atom_Å³": 25.7, "masses_Da": {"In": 114.82, "P": 30.97}, "shortest_distance_between_the_supercell's_images_Å": 17.2, "the_struck_atom's_bonds_Å": {"P": [2.56, 2.56, 2.56, 2.56]}, "the_struck_atom's_Bader_charge": 0.93, "mean_Bader_charges": {"In": 0.93, "P": -0.93}}, "direction": {"name": "about 3° off [1 0 0], 53° from pointing at a bonded neighbour", "unit_vector": [0.999, 0.008, -0.052], "atoms_near_its_line": [{"element": "P", "ahead_Å": 1.41, "aside_Å": 2.13}, {"element": "P", "ahead_Å": 1.54, "aside_Å": 2.04}, {"element": "P", "ahead_Å": 4.33, "aside_Å": 2.28}, {"element": "P", "ahead_Å": 4.51, "aside_Å": 1.9}]}, "threshold_displacement_energy_in_r²SCAN": {"for_any_lasting_damage": {"eV": 16.4, "between_eV": [15.7, 17.2]}, "for_a_vacancy_and_an_interstitial": {"eV": 16.4, "between_eV": [15.7, 17.2]}, "about": "Each is the middle of the two kicks that it lies between. The second needs an empty site: one that is left over when as many sites as possible are each given an atom of their own, within 0.8 of their shortest bond, or 0.65 for an atom of another element that has a nearer site. The second is usually sought up to three times the first, or 153 eV. The first also counts switched bonds and swapped atoms, if they cost over 0.5 eV. Either counts damage among any of the crystal's elements, and not only the struck one."}, "kicks_tried_in_r²SCAN": [{"kick_eV": 6.91, "outcome": "no damage: the crystal healed", "farthest_move_of_the_struck_atom_Å": 2.89, "most_kinetic_energy_of_another_atom_eV": 0.6, "fs": 471, "steps": 95, "drift_in_energy_as_percent_of_the_kick": 5.0}, {"kick_eV": 8.29, "outcome": "no damage: the crystal healed", "farthest_move_of_the_struck_atom_Å": 3.23, "most_kinetic_energy_of_another_atom_eV": 0.8, "fs": 447, "steps": 92, "drift_in_energy_as_percent_of_the_kick": 5.0}, {"kick_eV": 9.95, "outcome": "no damage: the crystal healed", "farthest_move_of_the_struck_atom_Å": 3.48, "most_kinetic_energy_of_another_atom_eV": 1.6, "fs": 464, "steps": 99, "drift_in_energy_as_percent_of_the_kick": 4.7}, {"kick_eV": 11.9, "outcome": "no damage: the crystal healed", "farthest_move_of_the_struck_atom_Å": 3.72, "most_kinetic_energy_of_another_atom_eV": 1.1, "fs": 597, "steps": 127, "drift_in_energy_as_percent_of_the_kick": 3.0}, {"kick_eV": 14.3, "outcome": "no damage: the crystal healed", "farthest_move_of_the_struck_atom_Å": 3.93, "most_kinetic_energy_of_another_atom_eV": 1.9, "fs": 680, "steps": 146, "drift_in_energy_as_percent_of_the_kick": 1.5}, {"kick_eV": 15.7, "outcome": "no damage: the crystal healed", "farthest_move_of_the_struck_atom_Å": 4.03, "most_kinetic_energy_of_another_atom_eV": 2.5, "fs": 921, "steps": 193, "drift_in_energy_as_percent_of_the_kick": 1.7}, {"kick_eV": 17.2, "outcome": "damage (empty sites: 1 In; atoms between sites or sharing one: 1 In)", "farthest_move_of_the_struck_atom_Å": 6.06, "most_kinetic_energy_of_another_atom_eV": 3.5, "stored_energy_eV": 6.01, "fs": 1221, "steps": 252, "drift_in_energy_as_percent_of_the_kick": 0.4}], "course_of_the_weakest_damaging_kick_in_r²SCAN": {"kick_eV": 17.2, "columns": ["fs", "the struck atom's distance from its site, Å", "its kinetic energy, eV", "the cell's potential energy, eV"], "rows": [[7.2, 0.38, 16.58, 0.61], [11.49, 0.61, 15.76, 1.36], [15.89, 0.83, 14.77, 2.16], [22.79, 1.17, 13.34, 3.04], [35.02, 1.72, 11.63, 4.08], [50.69, 2.4, 10.29, 5.38], [73.59, 3.29, 7.16, 7.96], [112.96, 4.1, 0.2, 11.15], [167.03, 3.97, 0.27, 12.07], [250.51, 3.36, 0.05, 12.4], [375.73, 3.69, 0.14, 10.68], [558.34, 4.7, 0.12, 10.99], [834.88, 5.07, 0.34, 9.71]], "highest_potential_energy": {"eV": 12.8, "as_percent_of_the_kick": 74, "fs": 318.3, "the_struck_atom's_distance_from_its_site_Å": 3.5}, "most_kinetic_energy_of_another_atom": {"element": "In", "eV": 3.46, "fs": 127.4}, "closest_approaches_Å": {"In–In": 2.23, "In–P": 2.2, "P–P": 2.72}, "error_of_the_PAW_files_for_two_free_atoms_that_close_as_percent_of_the_kick": {"In–In": -0.2, "In–P": -0.1}}, "what_it_leaves_in_r²SCAN": {"kick_eV": 17.2, "the_struck_atom_ends": "on another site of its own element, 5.6 Å from its start", "empty_sites": [{"element": "In", "from_the_struck_atom's_site_Å": 0.0}], "atoms_out_of_place": 1, "those_atoms": [{"atom": "another In (number 26)", "moved_Å": 2.92, "nearest_site": "P", "from_that_site_Å": 2.53, "from_the_nearest_empty_site_or_its_periodic_image_Å": 8.82, "neighbours_Å": [["P", 2.56], ["P", 2.57], ["P", 2.58], ["P", 2.58], ["In", 3.17], ["In", 3.17], ["In", 3.18], ["In", 3.18]]}], "atoms_that_took_a_like_atom's_site": 1, "stored_energy_eV": 6.01, "stored_as_percent_of_the_kick": 35}, "energies_by_method": {"about": "Single points in VASP, without spin, on the r²SCAN structures from the kick of 17.2 eV, each less the perfect cell's energy in the same method. They show how far the methods agree on the energies behind the threshold, and aren't thresholds themselves.", "potential_energy_of_its_highest_frame": {"r²SCAN": {"eV": 12.8}, "PBEsol": {"eV": 11.5, "percent_over_r²SCAN": -10.2}, "RPBE": {"eV": 11.93, "percent_over_r²SCAN": -6.8}, "HSE06": {"eV": 13.12, "percent_over_r²SCAN": 2.5}, "with_other_settings": {"r²SCAN on four k-points": {"eV": 12.83, "percent_over_r²SCAN": 0.2}}, "the_methods_agree_on_its_sign": true}, "energy_stored_in_the_relaxed_damage": {"r²SCAN": {"eV": 6.01}, "PBEsol": {"eV": 5.3, "percent_over_r²SCAN": -11.7}, "RPBE": {"eV": 5.36, "percent_over_r²SCAN": -10.8}, "HSE06": {"eV": 6.19, "percent_over_r²SCAN": 3.0}, "with_other_settings": {"r²SCAN on four k-points": {"eV": 6.04, "percent_over_r²SCAN": 0.4}}, "the_methods_agree_on_its_sign": true}, "spin": "In r²SCAN, a start from parallel moments on the atoms around the damage finds no lower state with spin."}, "projectiles_from_r²SCAN's_threshold_for_any_damage": {"about": "The least energy with which each could hand a free atom of this element 16.4 eV, in one head-on collision. These aren't a real ion's thresholds: it loses energy on its way in and pushes on several atoms at once, but in a compound can hand on more by way of another element's atom.", "ions_eV": {"H": 475.0, "He": 126.0, "B": 52.1, "F": 33.7, "Ar": 21.4, "As": 17.2, "Xe": 16.5}, "electron_keV": 556.0}, "structures": {"about": "Lengths are in Å, positions are Cartesian, and atoms are counted from 0.", "primitive_cell": {"symbols": ["In", "P"], "cell": [[0.0, 2.951, 2.951], [2.951, 0.0, 2.951], [2.951, 2.951, 0.0]], "positions": [[5.9021, 2.951, 2.951], [1.4755, 1.4755, 1.4755]]}, "struck_atom_of_the_primitive_cell": 0, "supercell_in_primitive_vectors": [[-5, 2, 2], [-2, 5, -1], [2, 1, -5]], "struck_atom_of_the_supercell": {"number": 0, "starts_at": [20.657, -8.853, 0.0]}, "supercell_after_the_kick_of_17.2_eV": {"symbols": ["In", "P", "In", "P", "In", "P", "In", "P", "In", "P", "In", "P", "In", "P", "In", "P", "In", "P", "In", "P", "In", "P", "In", "P", "In", "P", "In", "P", "In", "P", "In", "P", "In", "P", "In", "P", "In", "P", "In", "P", "In", "P", "In", "P", "In", "P", "In", "P", "In", "P", "In", "P", "In", "P", "In", "P", "In", "P", "In", "P", "In", "P", "In", "P", "In", "P", "In", "P", "In", "P", "In", "P", "In", "P", "In", "P", "In", "P", "In", "P", "In", "P", "In", "P", "In", "P", "In", "P", "In", "P", "In", "P", "In", "P", "In", "P", "In", "P", "In", "P", "In", "P", "In", "P", "In", "P", "In", "P", "In", "P", "In", "P", "In", "P", "In", "P", "In", "P", "In", "P", "In", "P", "In", "P", "In", "P", "In", "P", "In", "P", "In", "P", "In", "P", "In", "P", "In", "P", "In", "P", "In", "P", "In", "P"], "cell": [[11.8041, -8.8531, -8.8531], [11.8041, -8.8531, 8.8531], [-11.8041, -8.8531, 8.8531]], "positions": [[26.3, -8.86, 0.0], [16.26, -10.32, -1.47], [20.57, -11.7, 2.85], [16.24, -13.25, 1.45], [20.74, -14.65, 5.79], [16.19, -16.19, 4.38], [23.59, -11.77, 5.87], [19.17, -13.25, 4.4], [20.86, -17.7, 8.86], [16.21, -19.2, 7.36], [14.77, -5.9, -2.96], [10.34, -7.39, -4.44], [14.8, -8.85, 0.0], [10.37, -10.36, -1.51], [17.79, -6.01, -0.09], [13.3, -7.38, -1.47], [14.77, -11.81, 2.96], [10.34, -13.29, 1.46], [17.8, -8.94, 2.85], [13.3, -10.33, 1.48], [14.71, -14.76, 5.91], [10.31, -16.23, 4.46], [17.7, -11.77, 5.87], [13.27, -13.27, 4.42], [20.65, -8.85, 5.86], [16.24, -10.31, 4.4], [17.68, -17.71, 8.85], [10.13, -18.99, 7.56], [17.7, -14.53, 8.87], [13.19, -16.2, 7.35], [20.67, -11.76, 8.85], [16.19, -13.23, 7.34], [14.71, -20.65, 11.8], [10.31, -22.1, 10.33], [11.85, -5.88, -0.01], [7.37, -7.37, -1.48], [8.93, -11.91, 3.06], [4.38, -13.32, 1.51], [11.85, -8.86, 2.97], [7.37, -10.33, 1.48], [14.78, -5.93, 2.92], [10.38, -7.34, 1.52], [8.76, -14.86, 6.01], [4.44, -16.25, 4.45], [11.79, -11.84, 5.93], [7.37, -13.31, 4.45], [14.77, -8.86, 5.89], [10.34, -10.31, 4.44], [17.72, -5.96, 5.86], [13.29, -7.37, 4.44], [11.67, -14.84, 8.95], [7.55, -16.42, 7.56], [14.73, -11.77, 8.87], [10.31, -13.31, 7.37], [17.71, -8.85, 8.85], [13.27, -10.32, 7.37], [11.67, -17.61, 11.72], [7.55, -19.0, 10.14], [14.63, -14.65, 11.91], [10.13, -16.41, 10.15], [5.9, -8.84, 3.17], [1.39, -10.36, 1.51], [8.88, -5.87, 2.98], [4.41, -7.36, 1.49], [11.8, -2.95, 2.95], [7.41, -4.37, 1.52], [5.9, -11.83, 5.94], [1.47, -13.28, 4.43], [8.87, -8.86, 5.95], [4.39, -10.36, 4.47], [11.8, -5.9, 5.9], [7.41, -7.33, 4.48], [8.85, -11.85, 8.85], [4.44, -13.31, 7.4], [11.8, -8.85, 8.85], [7.38, -10.34, 7.39], [14.73, -5.93, 8.84], [10.33, -7.36, 7.39], [8.93, -14.85, 11.71], [4.46, -16.24, 10.32], [11.8, -11.81, 11.81], [7.38, -13.33, 10.31], [14.77, -8.84, 11.82], [10.33, -10.34, 10.31], [11.8, -14.75, 14.75], [7.38, -16.25, 13.23], [5.91, -2.89, 3.0], [1.45, -4.43, 1.44], [8.85, 0.0, 2.99], [4.43, -1.47, 1.48], [2.93, -8.84, 5.93], [-1.49, -10.33, 4.4], [5.91, -5.85, 5.96], [1.45, -7.41, 4.42], [8.93, -2.85, 6.0], [4.44, -4.42, 4.44], [2.96, -11.82, 8.84], [-1.47, -13.27, 7.39], [5.91, -8.85, 8.85], [1.47, -10.34, 7.39], [8.85, -5.86, 8.85], [4.43, -7.37, 7.38], [11.67, -2.87, 8.76], [7.38, -4.38, 7.39], [5.91, -11.85, 11.74], [1.49, -13.27, 10.34], [8.87, -8.85, 11.76], [4.43, -10.33, 10.32], [11.79, -5.87, 11.78], [7.38, -7.37, 10.32], [8.88, -11.83, 14.73], [4.45, -13.29, 13.27], [11.85, -8.84, 14.74], [7.42, -10.37, 13.22], [8.87, -14.8, 17.71], [4.43, -16.23, 16.23], [5.9, 2.92, 2.98], [1.47, 1.47, 1.49], [2.97, -2.92, 5.93], [-1.48, -4.46, 4.4], [5.99, 0.09, 6.01], [1.49, -1.49, 4.42], [0.0, -8.85, 8.85], [-4.43, -10.32, 7.37], [2.96, -5.89, 8.86], [-1.47, -7.4, 7.36], [5.99, -2.85, 8.94], [1.49, -4.43, 7.37], [2.93, -8.86, 11.78], [-1.47, -10.31, 10.34], [5.9, -5.87, 11.77], [1.47, -7.37, 10.32], [2.83, -11.92, 14.64], [-1.48, -13.25, 13.31], [5.89, -8.87, 14.53], [1.44, -10.29, 13.29], [5.89, -12.03, 17.69], [1.45, -13.27, 16.27], [0.04, -2.97, 8.86], [-4.39, -4.48, 7.33], [-0.01, -5.93, 11.84], [-4.43, -7.39, 10.34], [-0.14, -8.95, 14.84], [-4.42, -10.31, 13.33]]}}, "run_times": ["r²SCAN relaxation of the crystal's own cell in VASP (2 atoms): 157 s on 16 vCPUs (AMD EPYC).", "r²SCAN relaxation in VASP (144 atoms): 1,391 s on 32 vCPUs (AMD EPYC).", "a leg of a r²SCAN trajectory in VASP, 26 runs (144 atoms): 975 to 7,486 s each on 32 vCPUs (AMD EPYC, Intel Xeon).", "r²SCAN relaxation after a trajectory, in VASP (144 atoms): 2,208 s on 32 vCPUs (AMD EPYC).", "single points in VASP (r²SCAN, PBEsol, RPBE), 3 runs (144 atoms): 695 to 1,194 s each on 32 vCPUs (AMD EPYC, Intel Xeon).", "single point in VASP (r²SCAN), 4 runs (144 atoms): 1,242 to 2,100 s each on 32 vCPUs (AMD EPYC, Intel Xeon).", "single points in VASP (r²SCAN, HSE06), 3 runs (144 atoms): 11,129 to 15,658 s each on 32 vCPUs (AMD EPYC).", "r²SCAN single point in VASP, with Bader's charges by critic2 (144 atoms): 715 s on 32 vCPUs (AMD EPYC)."]}